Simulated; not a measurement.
{"material": "P6₃/m Nb₃Se₄(10-10) on P6₃/mmc V₂AlC(0001)", "family": "joints between two conductors", "design": {"substrate": "V2AlC", "film": "Nb3Se4", "fit": 1}, "method": "One abrupt interface between two stoichiometric slabs in vacuum, at 0 K, with the film strained to the substrate. Indices are on the axes of each space group's standard setting. Each crystal was relaxed beforehand in r²SCAN+rVV10 in VASP. The learned potential PET-MAD ranked its faces and endings, and with D3 chose the arrangement, and but for magnetic metals and some other magnets set the film's thinning and inner displacements and each slab's far face, which DFT holds as they are. r²SCAN+rVV10 in our DFT code (PAW, 480 eV, dipole correction) relaxed up to 6 Å on each side of the interface, and the same atoms of each slab alone, for up to three pairs of endings. The values are those of the pair with the highest work of separation less the cost of its two cuts, which is the potential's less what the bare slabs gain in DFT.", "check_against_measurements": {"summary": "The works were compared with published values for 30 pairs. The 6 pairs of solid elements, whose values rest on estimated surface energies, were 0.27 J/m² off (root mean square), but the 24 of a metal on a carbide, nitride or boride, mostly measured as liquid drops and then raised by 28% (the median by which the solid metals' calculated surface energies exceed their liquids' measured surface tensions), were 1.3 J/m² too high on average, and their differences hardly beat predicting none (1.15 against 1.26 J/m²). The work functions of 41 faces, nearly all of elements, were 0.31 eV off, and 0.11 eV too low on average. Works between other compounds, and the distance, are unchecked. About a fifth of the library was added after this comparison: most of its magnets, ordered alloys and semimetals, every crystal of over 24 atoms, and those with Pr, Nd or a noble gas.", "properties": {"work of separation": {"bar": "missed, with an error in a change of 1.18 J/m², against a bar of 0.45 and 1.44 for predicting no change", "least_change_taken_as_resolved": "1.45 J/m²"}, "contact potential": {"bar": "missed, with an error in a change of 0.41 eV, against a bar of 0.30 and 0.82 for predicting no change", "least_change_taken_as_resolved": "0.45 eV"}}}, "warnings": ["Nothing tests how far the two crystals would react in time, or whether this interface could be grown. Other faces, endings or oxygen contents can give very different values."], "substrate": {"formula": "V2AlC", "space_group": "P6_3/mmc", "lattice_lengths_A": [2.88, 2.88, 13.097], "face": "(0001)", "cells_in_the_ending": 1, "outer_planes_before_relaxing": "V, C at 1.1 Å, V at 2.3 Å", "on_the_relaxed_bare_face": "each element's outermost atom lies at a depth of 0.0 Å for V, 1.0 Å for C and 4.4 Å for Al", "bare_work_function_eV": 4.9}, "film": {"formula": "Nb3Se4", "space_group": "P6_3/m", "lattice_lengths_A": [10.063, 10.063, 3.47], "face": "(10-10)", "cells_in_the_ending": 1, "outer_planes_before_relaxing": "Se, Se₂ at 0.5 Å, Nb at 0.9 Å, Nb₂ at 1.9 Å", "on_the_relaxed_bare_face": "each element's outermost atom lies at a depth of 0.0 Å for Se and 1.0 Å for Nb", "note": "The lattice lengths are the unstrained crystal's, and the bare levels the strained film's.", "bare_work_function_eV": 5.04}, "fit": "3 cells of Nb₃Se₄(10-10) on 15 of V₂AlC(0001), with [0001] along [7-5-20], in 107.7 Å² and 204 atoms; the film is strained by +4.0% and −1.1% in the plane and −0.7% along its normal", "values": {"work_of_separation_J_per_m2": 2.47, "shortest_distance_across_A": 2.34, "contact_potential_eV": 0.13}, "standard_errors": {}, "definitions": {"work_of_separation_J_per_m2": "The energy to part the interface into two relaxed slabs, with the film still strained.", "shortest_distance_across_A": "The shortest distance between an atom of the substrate and one of the film.", "contact_potential_eV": "The film's work function less the substrate's, on the bare faces that join."}, "search": ["the learned potential PET-MAD, with D3's dispersion, relaxed 64 placings of 4 pairs of endings, and has a work of separation of 2.92 J/m² for this one", "V₂AlC ends, before relaxing and in one cell of its face, in V, C at 1.1 Å, V at 2.3 Å", "Nb₃Se₄ ends, before relaxing and in one cell of its face, in Se, Se₂ at 0.5 Å, Nb at 0.9 Å, Nb₂ at 1.9 Å"], "other_endings": ["in the same DFT with Nb₃Se₄ ending in Nb, Se at 0.4 Å, Se at 1.5 Å, Nb at 1.9 Å, which ranks 0.32 J/m² behind: contact potential −1.24 eV and work of separation 2.15 J/m², with a bare work function of 3.66 eV for Nb₃Se₄ and Nb–V nearest across (its joined cell's furthest atom, of Se, moved 0.41 Å)", "in the same DFT with V₂AlC ending in Al, V at 2.1 Å and Nb₃Se₄ ending in Nb, Se at 0.4 Å, Se at 1.5 Å, Nb at 1.9 Å, which ranks 1.00 J/m² behind: contact potential −0.59 eV and work of separation 1.51 J/m², with a bare work function of 4.25 eV for V₂AlC, a bare work function of 3.66 eV for Nb₃Se₄ and Se–Al nearest across (its joined cell's furthest atom, of Al, moved 0.30 Å)"], "bonding": "shortest distance across 2.34 Å (Se–V, the film's atom first); contacts within 1.17 times their covalent radii and 0.7 Å of both atoms' shortest: Se–V 20.4 per nm² at 2.34–3.14 Å, Nb–V 7.4 per nm² at 2.86–3.22 Å", "structure": {"cell_A": [[-2.88, 9.976, 0.0], [-10.079, -2.494, 0.0], [0.0, 0.0, 43.2]], "symbols": "Al V C V Al V C V Al V C V Al V C V Al V C V Al V C V Al V C V Al V C V Al V C V Al V C V Al V C V Al V C V Al V C V Al V C V Al V C V Al V C V Al V C V Al V C V Al V C V Al V C V Al V C V Al V C V Al V C V Al V C V Al V C V Al V C V Al V C V Al V C V Al V C V Al V C V Nb Se Se Nb Se Se Se Nb Nb Nb Nb Se Se Se Nb Se Se Nb Se Se Se Nb Nb Nb Nb Se Se Se Nb Se Se Nb Se Se Se Nb Nb Nb Nb Se Se Se Nb Se Se Nb Se Se Se Nb Nb Nb Nb Se Se Se Nb Se Se Nb Se Se Se Nb Nb Nb Nb Se Se Se Nb Se Se Nb Se Se Se Nb Nb Nb Nb Se Se Se", "substrate_atoms": 120, "positions_from_the_learned_potential_A": [[-8.64, 1.67, 7.37], [-7.2, 0.83, 9.58], [-8.64, 0.0, 10.7], [-8.64, 1.67, 11.83], [-7.2, 0.83, 13.98], [-8.6, 1.68, 16.13], [-8.6, 0.02, 17.25], [-7.14, 0.85, 18.42], [-10.08, 4.16, 7.37], [-8.64, 3.33, 9.58], [-10.08, 2.5, 10.7], [-10.08, 4.16, 11.83], [-8.64, 3.33, 13.98], [-10.07, 4.2, 16.14], [-10.08, 2.51, 17.22], [-8.66, 3.3, 18.39], [-11.52, 6.65, 7.37], [-10.08, 5.82, 9.58], [-11.52, 4.99, 10.7], [-11.52, 6.65, 11.83], [-10.08, 5.82, 13.98], [-11.48, 6.64, 16.15], [-11.53, 5.01, 17.3], [-10.08, 5.81, 18.48], [-5.76, 1.67, 7.37], [-4.32, 0.83, 9.58], [-5.76, 0.0, 10.7], [-5.76, 1.67, 11.83], [-4.32, 0.83, 13.98], [-5.75, 1.66, 16.18], [-5.74, 0.0, 17.34], [-4.25, 0.81, 18.44], [-7.2, 4.16, 7.37], [-5.76, 3.33, 9.58], [-7.2, 2.5, 10.7], [-7.2, 4.16, 11.83], [-5.76, 3.33, 13.98], [-7.21, 4.15, 16.16], [-7.19, 2.5, 17.3], [-5.77, 3.35, 18.42], [-8.64, 6.65, 7.37], [-7.2, 5.82, 9.58], [-8.64, 4.99, 10.7], [-8.64, 6.65, 11.83], [-7.2, 5.82, 13.98], [-8.66, 6.65, 16.18], [-8.65, 4.98, 17.33], [-7.18, 5.82, 18.36], [-7.2, -0.83, 7.37], [-8.64, 8.31, 9.58], [-10.08, 7.49, 10.7], [-7.2, -0.83, 11.83], [-8.64, 8.31, 13.98], [-7.16, -0.84, 16.18], [-10.07, 7.47, 17.36], [-8.59, 8.31, 18.48], [-2.88, 1.67, 7.37], [-1.44, 0.83, 9.58], [-2.88, 0.0, 10.7], [-2.88, 1.67, 11.83], [-1.44, 0.83, 13.98], [-2.91, 1.65, 16.1], [-2.87, -0.02, 17.22], [-1.46, 0.83, 18.27], [-4.32, 4.16, 7.37], [-2.88, 3.33, 9.58], [-4.32, 2.5, 10.7], [-4.32, 4.16, 11.83], [-2.88, 3.33, 13.98], [-4.35, 4.14, 16.13], [-4.33, 2.49, 17.29], [-2.91, 3.32, 18.33], [-5.76, 6.65, 7.37], [-4.32, 5.82, 9.58], [-5.76, 4.99, 10.7], [-5.76, 6.65, 11.83], [-4.32, 5.82, 13.98], [-5.77, 6.64, 16.13], [-5.75, 4.99, 17.26], [-4.34, 5.81, 18.4], [-4.32, -0.83, 7.37], [-5.76, 8.31, 9.58], [-7.2, 7.49, 10.7], [-4.32, -0.83, 11.83], [-5.76, 8.31, 13.98], [-4.35, -0.83, 16.16], [-7.2, 7.48, 17.29], [-5.72, 8.3, 18.33], [-10.08, -0.83, 7.37], [-8.64, -1.66, 9.58], [-10.08, -2.49, 10.7], [-10.08, -0.83, 11.83], [-8.64, -1.66, 13.98], [-10.05, -0.84, 16.09], [-12.94, 7.48, 17.23], [-8.66, -1.63, 18.32], [-1.44, 4.16, 7.37], [-10.08, 0.83, 9.58], [-1.44, 2.5, 10.7], [-1.44, 4.16, 11.83], [-10.08, 0.83, 13.98], [-1.46, 4.15, 16.09], [-1.46, 2.49, 17.21], [-10.08, 0.82, 18.24], [-2.88, 6.65, 7.37], [-11.52, 3.33, 9.58], [-2.88, 4.99, 10.7], [-2.88, 6.65, 11.83], [-11.52, 3.33, 13.98], [-2.89, 6.65, 16.13], [-2.91, 4.97, 17.23], [-11.54, 3.32, 18.26], [-4.32, 9.15, 7.37], [-2.88, 8.31, 9.58], [-4.32, 7.49, 10.7], [-4.32, 9.15, 11.83], [-2.88, 8.31, 13.98], [-4.3, 9.13, 16.1], [-4.33, 7.46, 17.21], [-2.96, 8.34, 18.36], [-4.27, 9.21, 35.83], [-6.66, 8.54, 35.67], [-0.51, 1.27, 34.55], [-3.07, 0.57, 34.13], [-5.39, 0.01, 32.66], [-4.78, 9.06, 32.14], [-10.97, 7.58, 32.11], [-10.4, -1.24, 31.76], [-8.42, 8.15, 30.85], [-3.81, 0.41, 30.62], [-11.91, 7.29, 29.7], [-1.26, 0.96, 29.35], [-7.44, -0.52, 29.32], [-6.85, 8.55, 28.82], [-9.2, 7.97, 27.35], [-11.68, 7.27, 26.93], [-5.59, 0.0, 25.89], [-8.07, -0.7, 25.48], [-0.46, 1.17, 24.13], [-9.82, 7.78, 23.53], [-6.03, 8.84, 23.39], [-5.45, 0.01, 23.04], [-3.51, 9.32, 22.31], [-8.9, -1.01, 22.15], [-6.92, 8.75, 20.92], [-6.51, -0.29, 20.61], [-2.45, 0.86, 20.51], [-11.95, 7.09, 20.35], [-3.31, 5.88, 35.83], [-5.7, 5.22, 35.67], [-2.43, 7.92, 34.55], [-4.99, 7.22, 34.13], [-7.31, 6.66, 32.66], [-3.82, 5.74, 32.14], [-10.01, 4.26, 32.11], [-12.32, 5.41, 31.76], [-7.46, 4.83, 30.85], [-5.73, 7.06, 30.62], [-10.95, 3.97, 29.7], [-3.18, 7.61, 29.35], [-9.36, 6.13, 29.32], [-5.89, 5.22, 28.82], [-8.24, 4.65, 27.35], [-10.72, 3.95, 26.93], [-7.51, 6.65, 25.89], [-9.99, 5.95, 25.48], [-2.36, 7.85, 24.1], [-8.85, 4.49, 23.54], [-5.06, 5.51, 23.4], [-7.37, 6.67, 23.03], [-2.48, 5.98, 22.32], [-10.77, 5.73, 22.15], [-5.88, 5.21, 20.94], [-8.25, 6.45, 20.54], [-4.48, 7.49, 20.44], [-10.76, 3.87, 20.42], [-2.35, 2.56, 35.83], [-4.74, 1.89, 35.67], [-1.47, 4.6, 34.55], [-4.03, 3.89, 34.13], [-6.35, 3.34, 32.66], [-2.86, 2.41, 32.14], [-9.05, 0.93, 32.11], [-11.36, 2.08, 31.76], [-6.5, 1.5, 30.85], [-4.77, 3.73, 30.62], [-9.99, 0.64, 29.7], [-2.22, 4.29, 29.35], [-8.4, 2.8, 29.32], [-4.93, 1.9, 28.82], [-7.28, 1.32, 27.35], [-9.76, 0.62, 26.93], [-6.55, 3.33, 25.89], [-9.03, 2.63, 25.48], [-1.47, 4.53, 24.19], [-7.92, 1.11, 23.53], [-4.13, 2.18, 23.41], [-6.43, 3.33, 23.06], [-1.61, 2.67, 22.39], [-9.86, 2.41, 22.27], [-4.96, 1.96, 20.91], [-7.3, 3.05, 20.58], [-3.45, 4.19, 20.56], [-10.02, 0.58, 20.55]], "relaxed_positions_A": [[-8.64, 1.67, 7.37], [-7.2, 0.83, 9.58], [-8.64, 0.0, 10.7], [-8.64, 1.67, 11.83], [-7.2, 0.83, 13.98], [-8.61, 1.68, 16.14], [-8.6, 0.02, 17.24], [-7.15, 0.83, 18.4], [-10.08, 4.16, 7.37], [-8.64, 3.33, 9.58], [-10.08, 2.5, 10.7], [-10.08, 4.16, 11.83], [-8.64, 3.33, 13.98], [-10.08, 4.18, 16.15], [-10.08, 2.51, 17.23], [-8.66, 3.3, 18.39], [-11.52, 6.65, 7.37], [-10.08, 5.82, 9.58], [-11.52, 4.99, 10.7], [-11.52, 6.65, 11.83], [-10.08, 5.82, 13.98], [-11.49, 6.64, 16.16], [-11.54, 5.0, 17.3], [-10.06, 5.8, 18.46], [-5.76, 1.67, 7.37], [-4.32, 0.83, 9.58], [-5.76, 0.0, 10.7], [-5.76, 1.67, 11.83], [-4.32, 0.83, 13.98], [-5.75, 1.66, 16.18], [-5.73, -0.0, 17.33], [-4.25, 0.82, 18.43], [-7.2, 4.16, 7.37], [-5.76, 3.33, 9.58], [-7.2, 2.5, 10.7], [-7.2, 4.16, 11.83], [-5.76, 3.33, 13.98], [-7.21, 4.15, 16.16], [-7.19, 2.5, 17.3], [-5.76, 3.34, 18.41], [-8.64, 6.65, 7.37], [-7.2, 5.82, 9.58], [-8.64, 4.99, 10.7], [-8.64, 6.65, 11.83], [-7.2, 5.82, 13.98], [-8.66, 6.65, 16.17], [-8.64, 4.98, 17.32], [-7.17, 5.82, 18.34], [-7.2, -0.83, 7.37], [-8.64, 8.31, 9.58], [-10.08, 7.49, 10.7], [-7.2, -0.83, 11.83], [-8.64, 8.31, 13.98], [-7.16, -0.84, 16.17], [-10.07, 7.48, 17.34], [-8.6, 8.31, 18.48], [-2.88, 1.67, 7.37], [-1.44, 0.83, 9.58], [-2.88, 0.0, 10.7], [-2.88, 1.67, 11.83], [-1.44, 0.83, 13.98], [-2.9, 1.65, 16.12], [-2.86, -0.01, 17.24], [-1.44, 0.84, 18.27], [-4.32, 4.16, 7.37], [-2.88, 3.33, 9.58], [-4.32, 2.5, 10.7], [-4.32, 4.16, 11.83], [-2.88, 3.33, 13.98], [-4.34, 4.14, 16.13], [-4.33, 2.49, 17.29], [-2.89, 3.32, 18.33], [-5.76, 6.65, 7.37], [-4.32, 5.82, 9.58], [-5.76, 4.99, 10.7], [-5.76, 6.65, 11.83], [-4.32, 5.82, 13.98], [-5.76, 6.64, 16.12], [-5.76, 4.99, 17.25], [-4.37, 5.8, 18.41], [-4.32, -0.83, 7.37], [-5.76, 8.31, 9.58], [-7.2, 7.49, 10.7], [-4.32, -0.83, 11.83], [-5.76, 8.31, 13.98], [-4.34, -0.84, 16.17], [-7.19, 7.47, 17.28], [-5.72, 8.3, 18.32], [-10.08, -0.83, 7.37], [-8.64, -1.66, 9.58], [-10.08, -2.49, 10.7], [-10.08, -0.83, 11.83], [-8.64, -1.66, 13.98], [-10.05, -0.84, 16.09], [-12.95, 7.48, 17.23], [-8.66, -1.63, 18.3], [-1.44, 4.16, 7.37], [-10.08, 0.83, 9.58], [-1.44, 2.5, 10.7], [-1.44, 4.16, 11.83], [-10.08, 0.83, 13.98], [-1.46, 4.16, 16.1], [-1.45, 2.49, 17.21], [-10.08, 0.82, 18.22], [-2.88, 6.65, 7.37], [-11.52, 3.33, 9.58], [-2.88, 4.99, 10.7], [-2.88, 6.65, 11.83], [-11.52, 3.33, 13.98], [-2.88, 6.65, 16.13], [-2.92, 4.97, 17.24], [-11.56, 3.3, 18.26], [-4.32, 9.15, 7.37], [-2.88, 8.31, 9.58], [-4.32, 7.49, 10.7], [-4.32, 9.15, 11.83], [-2.88, 8.31, 13.98], [-4.31, 9.14, 16.11], [-4.32, 7.45, 17.21], [-2.96, 8.33, 18.35], [-4.27, 9.23, 35.85], [-6.65, 8.57, 35.69], [-0.51, 1.3, 34.57], [-3.06, 0.6, 34.15], [-5.38, 0.04, 32.68], [-4.77, 9.09, 32.16], [-10.96, 7.61, 32.13], [-10.4, -1.21, 31.78], [-8.41, 8.18, 30.88], [-3.81, 0.43, 30.64], [-11.9, 7.32, 29.72], [-1.25, 0.99, 29.37], [-7.44, -0.5, 29.35], [-6.84, 8.58, 28.84], [-9.19, 8.0, 27.37], [-11.67, 7.3, 26.95], [-5.59, 0.03, 25.91], [-8.07, -0.67, 25.5], [-0.48, 1.2, 24.14], [-9.83, 7.8, 23.55], [-6.04, 8.85, 23.37], [-5.46, 0.04, 23.06], [-3.5, 9.36, 22.32], [-8.92, -1.0, 22.16], [-6.97, 8.76, 20.92], [-6.53, -0.25, 20.62], [-2.48, 0.83, 20.53], [-11.95, 7.11, 20.35], [-3.31, 5.91, 35.85], [-5.69, 5.24, 35.69], [-2.43, 7.95, 34.57], [-4.98, 7.25, 34.15], [-7.3, 6.69, 32.68], [-3.81, 5.76, 32.16], [-10.0, 4.29, 32.13], [-12.32, 5.44, 31.78], [-7.45, 4.85, 30.88], [-5.73, 7.08, 30.64], [-10.94, 4.0, 29.72], [-3.17, 7.64, 29.37], [-9.36, 6.15, 29.35], [-5.88, 5.25, 28.84], [-8.23, 4.68, 27.37], [-10.71, 3.98, 26.95], [-7.51, 6.68, 25.91], [-9.99, 5.98, 25.5], [-2.39, 7.87, 24.11], [-8.87, 4.51, 23.56], [-5.06, 5.53, 23.4], [-7.38, 6.68, 23.03], [-2.45, 6.04, 22.3], [-10.81, 5.75, 22.17], [-5.87, 5.21, 20.95], [-8.26, 6.46, 20.51], [-4.49, 7.49, 20.41], [-10.7, 3.93, 20.4], [-2.35, 2.58, 35.85], [-4.73, 1.92, 35.69], [-1.47, 4.62, 34.57], [-4.02, 3.92, 34.15], [-6.34, 3.36, 32.68], [-2.85, 2.44, 32.16], [-9.04, 0.96, 32.13], [-11.36, 2.11, 31.78], [-6.49, 1.53, 30.88], [-4.77, 3.76, 30.64], [-9.98, 0.67, 29.72], [-2.21, 4.31, 29.37], [-8.4, 2.83, 29.35], [-4.92, 1.92, 28.84], [-7.27, 1.35, 27.37], [-9.75, 0.65, 26.95], [-6.55, 3.35, 25.91], [-9.03, 2.65, 25.5], [-1.47, 4.55, 24.18], [-7.94, 1.14, 23.56], [-4.12, 2.21, 23.43], [-6.43, 3.35, 23.08], [-1.61, 2.7, 22.38], [-9.86, 2.42, 22.27], [-4.97, 1.96, 20.95], [-7.29, 3.09, 20.58], [-3.43, 4.19, 20.58], [-10.02, 0.59, 20.55]], "largest_force_eV_per_A": 0.026}, "run_times": ["structure search with the learned potential PET-MAD and D3 (204 atoms): 268 s on 16 vCPUs (Intel Xeon).", "r²SCAN+rVV10 relaxation of a slab in our DFT code, 7 runs (84 to 204 atoms): 54 to 1,292 s each on 16 vCPUs (AMD EPYC, Intel Xeon).", "r²SCAN+rVV10 single point of a slab in our DFT code, 3 runs (204 atoms): 401 to 634 s each on 60 vCPUs (Intel Xeon).", "r²SCAN+rVV10 single point of a slab in our DFT code, 4 runs (84 to 120 atoms): 53 to 158 s each on 16 vCPUs (Intel Xeon)."]}